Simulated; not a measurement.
{"formula": "Nb4Mn3Ru", "space_group": "Pmmm", "property": "Mössbauer parameters", "of": {"nucleus": "99Ru"}, "method": {"name": "r²SCAN", "program": "dft", "known_error": "In our tests its isomer shifts missed 11 measured ones by 0.06 mm/s on average, of a range of 1.9."}, "notes": ["The parameters are for atoms at rest. Velocities are for the γ ray of 89.4 keV. The coupling is eQVzz, for the excited level's tabulated quadrupole moment Q of +231 mb (Stone, IAEA, INDC(NDS)-0833, 2021).", "The isomer shift is against Ru metal, from the density at the nucleus by a straight line that is fitted to the measured shifts of 11 sites. Four of those are complex ions, which we calculated in salts of our own choice. We haven't compared this nucleus's calculated couplings with measured ones."], "values": {"sites": {"Ru": {"isomer_shift_mm_per_s": 0.15, "quadrupole_coupling_mm_per_s": 0.18, "Vzz_1e21_V_per_m2": 2.32, "asymmetry": 0.56, "Vzz_axis": "along a"}}}, "structure": {"cell": {"a": 3.079, "b": 4.374, "c": 8.685}, "sites": [["Nb", "1a", 0, 0, 0], ["Nb", "1c", 0, 0, 0.5], ["Nb", "2r", 0, 0.5, 0.2402], ["Mn", "1f", 0.5, 0.5, 0], ["Mn", "2s", 0.5, 0, 0.2502], ["Ru", "1h", 0.5, 0.5, 0.5]], "relaxed_in": "r²SCAN", "starting_structure": "a calculated one from the Alexandria database"}, "ground_state": {"method": "r²SCAN", "program": "dft", "energy_above_hull_meV_per_atom": 84, "magnetic_order": "none"}, "notes_on_the_results": {"notes": ["By Löwdin's projections, Ru's d orbitals hold 7.30 electrons, and dxy + dx²−y² − (dxz + dyz)/2 − dz² is −0.01, with z along the axis of Vzz. These counts move charge from anions to cations, so they compare only between sites with like neighbours, and to about 0.03 electron. A positive imbalance makes Vzz more positive, but uneven p orbitals, which aren't counted, often outweigh it."]}, "run_times": {"this_property": ["r²SCAN single point with electric field gradients, 2 runs (8 atoms): 15 s (1,584 k-points) and 25 s (3,328 k-points) on 16 vCPUs (AMD EPYC).", "r²SCAN single point (8 atoms, 704 k-points): 23 s on 4 vCPUs (AMD EPYC).", "Together these used 12 vCPU-minutes."]}}